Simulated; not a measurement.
{"formula": "Sr3YAl8", "space_group": "R3m", "property": "electric field gradients and quadrupole couplings", "method": {"name": "r²SCAN", "program": "dft", "known_error": "In our tests on 74 crystals, 83 quadrupole couplings of various elements lay typically 10% from the measured ones, and within 25% four times in five, though small ones can be far off."}, "notes": ["The gradients are for atoms at rest. Vzz is the tensor's principal value of largest size. A coupling is the size of eQVzz/h, for the isotope's tabulated quadrupole moment Q (Stone, IAEA, INDC(NDS)-0833, 2021). A site's number counts its element's sites in the structure's order."], "caution": "Some of these results are doubtful; see the notes after them.", "structure": {"cell": {"a": 5.768, "c": 28.16}, "sites": [["Sr", "3a", 0, 0, 0], ["Sr", "3a", 0, 0, 0.1245], ["Sr", "3a", 0, 0, 0.499], ["Y", "3a", 0, 0, 0.6243], ["Al", "3a", 0, 0, 0.3118], ["Al", "3a", 0, 0, 0.8117], ["Al", "9b", 0.166, 0.834, 0.8975], ["Al", "9b", 0.1683, 0.8317, 0.393]], "relaxed_in": "r²SCAN", "starting_structure": "a calculated one, made by putting other elements into a structure from the Materials Project or the Crystallography Open Database and relaxing it with the learned potential PET-OMat"}, "values": {"sites": {"Sr1": {"Vzz_1e21_V_per_m2": 1.93, "asymmetry": 0.0, "isotope": "87Sr", "quadrupole_coupling_size_MHz": 14.2, "highest_NQR_line_MHz": 2.37}, "Sr2": {"Vzz_1e21_V_per_m2": -0.12, "asymmetry": 0.0, "isotope": "87Sr", "quadrupole_coupling_size_MHz": 0.851, "highest_NQR_line_MHz": 0.142}, "Sr3": {"Vzz_1e21_V_per_m2": -1.29, "asymmetry": 0.0, "isotope": "87Sr", "quadrupole_coupling_size_MHz": 9.55, "highest_NQR_line_MHz": 1.59}, "Y": {"Vzz_1e21_V_per_m2": 0.45, "asymmetry": 0.0}, "Al1": {"Vzz_1e21_V_per_m2": 0.79, "asymmetry": 0.0, "Vzz_axis": "along c", "isotope": "27Al", "quadrupole_coupling_size_MHz": 2.81, "highest_NQR_line_MHz": 0.842}, "Al2": {"Vzz_1e21_V_per_m2": 1.11, "asymmetry": 0.0, "Vzz_axis": "along c", "isotope": "27Al", "quadrupole_coupling_size_MHz": 3.92, "highest_NQR_line_MHz": 1.18}, "Al3": {"Vzz_1e21_V_per_m2": 1.01, "asymmetry": 0.02, "Vzz_axis": "at 33° to its shortest bond (to Al)", "isotope": "27Al", "quadrupole_coupling_size_MHz": 3.58, "highest_NQR_line_MHz": 1.07}, "Al4": {"Vzz_1e21_V_per_m2": 1.06, "asymmetry": 0.02, "Vzz_axis": "at 36° to its shortest bond (to Al)", "isotope": "27Al", "quadrupole_coupling_size_MHz": 3.77, "highest_NQR_line_MHz": 1.13}}}, "ground_state": {"method": "r²SCAN", "program": "dft", "energy_above_hull_meV_per_atom": 37, "magnetic_order": "none"}, "notes_on_the_results": {"notes": ["At Al1, a coarser mesh of k-points changes the gradient by 6%.", "At Al4, a coarser mesh of k-points changes the gradient by 5%.", "By Löwdin's projections, Al2's p orbital along the axis of Vzz holds 0.62 electrons, and the two across it 0.77 each on average; Al3's p orbital along the axis of Vzz holds 0.64 electrons, and the two across it 0.78 each on average; Al4's p orbital along the axis of Vzz holds 0.63 electrons, and the two across it 0.78 each on average. These counts move charge from anions to cations, so they compare only between sites with like neighbours, and to about 0.03 electron. In our tests an imbalance of under 0.2 electron followed the gradient poorly.", "At Sr1, Sr2, Sr3 and Y, a coarser mesh of k-points may change the gradient by up to a quarter, or by 0.04 × 10²¹ V/m² where it is small."]}, "run_times": {"this_property": ["r²SCAN single point with electric field gradients (12 atoms, 864 k-points): 9 s on 16 vCPUs (AMD EPYC).", "r²SCAN single point with electric field gradients (12 atoms, 392 k-points): 17 s on 4 vCPUs (AMD EPYC).", "r²SCAN single point (12 atoms, 392 k-points): 25 s on 4 vCPUs (AMD EPYC).", "Together these used 5.2 vCPU-minutes."]}}